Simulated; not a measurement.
{"formula": "TaOsTe4", "space_group": "Pmn2_1", "property": "plasma frequency and Fermi velocity", "method": {"name": "r²SCAN+rVV10", "program": "The DFT code and BoltzTraP2 26.3.1", "known_error": "In our tests on 28 metals, its plasma frequencies missed the measured ones by 13% in the median and were mostly too high, most of all in the magnets Fe and FeSn, at 1.7 and 2.6 times the measured."}, "notes": ["BoltzTraP2 interpolated the bands from 450 irreducible k-points. The sums over the Fermi surface are at 300 K, without spin–orbit coupling. The plasma frequency is Drude's, unscreened. All electrons are taken to have one mean free path λ, which isn't calculated. Correlations that make electrons heavier are left out."], "values": {"plasma_frequency_eV": 1.63, "rms_fermi_velocity_1e5_m_per_s": 2.81, "resistivity_times_mean_free_path_1e-16_ohm_m2": 56.3, "lowest_plasma_frequency_eV": 0.8, "highest_plasma_frequency_eV": 2.48, "resistivity_times_mean_free_path_along_best_axis_1e-16_ohm_m2": 26.4, "resistivity_times_mean_free_path_along_worst_axis_1e-16_ohm_m2": 196}, "structure": {"cell": {"a": 3.766, "b": 12.397, "c": 13.428}, "sites": [["Os", "2a", 0, 0.0362, 0], ["Os", "2a", 0, 0.2709, 0.4857], ["Ta", "2a", 0, 0.5514, 0.0034], ["Ta", "2a", 0, 0.784, 0.4863], ["Te", "2a", 0, 0.0727, 0.3944], ["Te", "2a", 0, 0.1689, 0.8427], ["Te", "2a", 0, 0.3397, 0.1014], ["Te", "2a", 0, 0.4004, 0.6468], ["Te", "2a", 0, 0.5727, 0.3918], ["Te", "2a", 0, 0.6889, 0.8487], ["Te", "2a", 0, 0.8382, 0.0898], ["Te", "2a", 0, 0.9253, 0.6369]], "relaxed_in": "r²SCAN+rVV10", "starting_structure": "a calculated one from the Materials Project"}, "ground_state": {"method": "r²SCAN+rVV10", "program": "dft", "energy_above_hull_meV_per_atom": 7, "magnetic_order": "none"}, "notes_on_the_results": {"notes": ["The plasma frequency is 2.48 eV along a, 1.08 along b and 0.80 along c, with a root mean square of 1.63. On their own k-mesh, these sums have 0.34 states per eV and atom at the Fermi level.", "The resistivity times λ is 26.4 × 10⁻¹⁶ Ω m² along a, 96.6 along b and 196 along c, with a harmonic mean of 56.3."]}, "run_times": {"this_property": ["r²SCAN+rVV10 single point with band energies, 7 runs (24 atoms, 108 k-points): from 54 s (bands at 32 k-points) to 5.0 min (bands at 450 k-points) on 16 vCPUs, summing to 23 min.", "BoltzTraP2, band interpolation and Boltzmann transport, 4 runs (24 atoms): from 2 s (9 bands, 32 irreducible k-points) to 4 s (10 bands, 450 irreducible k-points) on 4 vCPUs (AMD EPYC), summing to 12 s.", "Together these used 6.2 vCPU-hours."]}}